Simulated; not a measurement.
{"formula": "MgSnTe2", "space_group": "P3m1", "property": "lattice thermal conductivity", "of": {"temperature_K": 300}, "method": {"name": "the phonons' Boltzmann equation with three-phonon, four-phonon and isotope scattering, and wave-like tunnelling between branches, on forces from r²SCAN+rVV10", "program": "The DFT code, phono3py 4.13 and FourPhonon 1.3, with our own scripts for the force constants", "known_error": "In our test of r²SCAN+rVV10 near 300 K on 14 crystals of layers or chains, and none of molecules, it was typically a factor of 1.4 from the measured value, and mostly too high."}, "notes": ["The crystal is taken as perfectly ordered, and any mixing of its elements on one kind of site, as in a solid solution, would usually lower the conductivity, and greatly if their masses differ widely.", "The conductivity is a mean over directions, for the perfect lattice as it is at 0 K, whether or not that survives to this temperature.", "The force constants were fitted to the forces in 150 randomly displaced supercells, with Born charges found by perturbation theory with r²SCAN.", "Across weak bonds the value is the least sure: in three layered crystals, other random supercells moved it by 11 to 24%, and the ratio of the best direction to the worst by up to 37%.", "The strongest bonds set the cubic forces' share, which says little of a loosely held atom.", "The carriers' medians are weighted by the heat that each mode carries, and that of the free path needn't be the product of the other two. These medians follow whichever modes still carry the heat, so more scattering can raise them.", "Branches are counted from the lowest at each wavevector.", "The phonons' mesh has 3,971 wavevectors, and a listed mode's share of the heat is that of all its equivalent wavevectors together. The modes nearest Γ also stand for the longer waves that the mesh misses, so their shares, and those of the lowest frequencies, depend on the mesh.", "Tunnelling between branches is in the conductivity, and is left out of the shares of the heat and of the medians.", "An element's sites are numbered in the order in which the structure lists them.", "Wavevectors q are in the reciprocal axes of the conventional cell.", "The values leave out spin–orbit coupling.", "The remaining notes are on the crystal's structure and ground state.", "The gap in r²SCAN+rVV10 is typically 20 to 30% too narrow, by our tests.", "With spin–orbit coupling a gap in r²SCAN+rVV10 is usually too narrow, so it needn't be nearer the real one than the gap without."], "values": {"conductivity_W_per_m_K": 2.0, "conductivity_by_axis_W_per_m_K": {"a": 2.4, "b": 2.4, "c": 1.4}, "isotopically_pure_conductivity_W_per_m_K": 2.1, "conductivity_in_100_nm_grains_W_per_m_K": 1.4, "conductivity_by_axis_within_one_100_nm_grain_W_per_m_K": {"a": 1.7, "b": 1.7, "c": 0.9}, "frequency_below_which_heat_is_carried_in_100_nm_grains_cm-1": {"50%": 38, "90%": 73}, "percent_of_heat_by_the_lowest_three_branches_in_100_nm_grains": 75, "lattice_thermal_diffusivity_mm2_per_s": 1.7, "isochoric_heat_capacity_MJ_per_m3_K": 1.18, "heat_carriers": {"median_free_path_nm": 26, "median_speed_km_per_s": 1.4, "median_lifetime_ps": 18, "percent_of_heat_capacity_that_carries_half_the_heat": 2.1}, "frequency_below_which_heat_is_carried_cm-1": {"50%": 31, "90%": 63}, "percent_of_heat_by_frequency_cm-1": {"0 to 10": 9, "10 to 20": 23, "20 to 30": 18, "30 to 40": 18, "40 to 50": 13, "50 to 60": 8, "60 to 70": 4, "70 to 80": 1, "80 to 90": 1, "90 to 100": 1, "over 100": 4}, "percent_of_heat_by_branch": {"1": 32, "2": 32, "3": 19, "4": 7, "5": 4, "6": 3, "7 to 12": 4}, "modes_that_carry_the_most_heat": [{"branch": 2, "at": "q = (1/19, 0, 0)", "equivalent_wavevectors": 6, "frequency_cm-1": 8, "speed_km_per_s": 1.8, "lifetime_ps": 230, "percent_of_heat": 3.4}, {"branch": 3, "at": "q = (1/19, 0, 0)", "equivalent_wavevectors": 6, "frequency_cm-1": 15, "speed_km_per_s": 3.4, "lifetime_ps": 48, "percent_of_heat": 2.5}, {"branch": 2, "at": "q = (1/19, 0, 1/11)", "equivalent_wavevectors": 6, "frequency_cm-1": 10, "speed_km_per_s": 1.9, "lifetime_ps": 160, "percent_of_heat": 2.3}, {"branch": 1, "at": "q = (1/19, 0, 0)", "equivalent_wavevectors": 6, "frequency_cm-1": 7, "speed_km_per_s": 1.7, "lifetime_ps": 160, "percent_of_heat": 2.0}, {"branch": 1, "at": "q = (1/19, 0, 1/11)", "equivalent_wavevectors": 6, "frequency_cm-1": 8, "speed_km_per_s": 1.4, "lifetime_ps": 240, "percent_of_heat": 1.9}, {"branch": 1, "at": "q = (0, 1/19, 1/11)", "equivalent_wavevectors": 6, "frequency_cm-1": 11, "speed_km_per_s": 1.8, "lifetime_ps": 150, "percent_of_heat": 1.8}, {"branch": 1, "at": "q = (1/19, 1/19, 1/11)", "equivalent_wavevectors": 12, "frequency_cm-1": 13, "speed_km_per_s": 1.7, "lifetime_ps": 71, "percent_of_heat": 1.3}, {"branch": 3, "at": "q = (0, 0, 1/11)", "equivalent_wavevectors": 2, "frequency_cm-1": 13, "speed_km_per_s": 3.3, "lifetime_ps": 80, "percent_of_heat": 1.2}], "heat_capacity_weighted_anharmonic_linewidth_percent_of_frequency": 1.6, "cubic_forces_at_classical_thermal_displacements_percent_of_harmonic": 24, "four_phonon_percent_of_heat_carrying_phonons_scattering": 15, "tunnelling_percent_of_conductivity": 3}, "structure": {"cell": {"a": 4.5, "c": 7.692}, "sites": [["Mg", "1a", 0, 0, 0], ["Sn", "1b", "1/3", "2/3", 0.4368], ["Te", "1a", 0, 0, 0.6367], ["Te", "1c", "2/3", "1/3", 0.1336]], "relaxed_in": "r²SCAN+rVV10", "starting_structure": "a calculated one from the Alexandria database"}, "ground_state": {"method": "r²SCAN+rVV10", "program": "dft", "energy_above_hull_meV_per_atom": 62, "magnetic_order": "none"}, "notes_on_the_results": {"notes": ["The conductivity would be 22% higher without four-phonon scattering, and 4% lower in the relaxation-time approximation.", "Our own correction for the longest sound waves, which phono3py's mesh samples poorly, gives 8% of the conductivity.", "The grains' walls are taken to scatter every phonon. The conductivity in grains includes 0.05 W/(m K) of tunnelling, which was calculated again with the walls' scattering added to the modes' widths. The values by axis within one grain include tunnelling.", "By the fitted force constants, the lowest optical mode at Γ is 43 cm⁻¹, moving the atoms mostly perpendicular to c, with 64% of its kinetic energy on Te (51% on Te2 and 13% on Te1) and 26% on Sn; and the lowest mode of the waves that double the cell, at A, is 17 cm⁻¹, moving the atoms mostly perpendicular to c, with 53% of its kinetic energy on Te (36% on Te1 and 17% on Te2) and 43% on Sn. Under 40 cm⁻¹ the fit can be off by tens of cm⁻¹, and can hide a weak instability. A mode can be low because its atoms are heavy, so these shares needn't show which atom is held most loosely.", "A separate calculation of its harmonic spectrum, by frozen waves, found no imaginary mode at its own wavevectors."]}, "run_times": {"this_property": ["Drawing of randomly displaced supercells: 1 s on 4 vCPUs (AMD EPYC).", "r²SCAN+rVV10 single point, 78 runs: from 6 s (32 atoms, 6 k-points) to 27 s (28 atoms, 12 k-points) on 16 vCPUs, summing to 16 min.", "r²SCAN+rVV10 single point, 76 runs: from 12 s (16 atoms, 2×2×2 k-mesh) to 59 s (20 atoms, 12 k-points) on 4 vCPUs (Intel Xeon), summing to 34 min.", "r²SCAN DFPT permittivity and Born charges with their ground state (4 atoms, 144 k-points, 405-point k-mesh for the density and further k-points of its own for the field's response): 68 s on 4 vCPUs (Intel Xeon).", "phono3py and FourPhonon, phonon Boltzmann transport with three-phonon scattering and randomly sampled four-phonon processes, after a fit of force constants to given forces (4 atoms, 3,971 three-phonon q-points): 4.2 min on 16 vCPUs (Intel Xeon).", "Together these used 7.6 vCPU-hours."]}}